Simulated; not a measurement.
{"formula": "TiSb", "space_group": "Cmcm", "property": "orbital make-up of the electronic states", "method": {"name": "r²SCAN, with Löwdin's projections of the states", "program": "our DFT code", "known_error": "In our tests on 61 crystals, our DFT code and VASP agreed within 0.05 eV on a centre and 1 point on a share nine times in ten, but another choice of orbitals often changes a share by 10 to 60% of itself, and typically moves a centre by 0.1 eV, or by 0.3 for an early metal's d and 0.7 for a metal's p."}, "notes": ["Our DFT code projects the states on free atoms' orbitals, made orthogonal by Löwdin's method, and our own script averages over energy, so counts and shares are approximate.", "A shell's centre is the mean energy of the middle 80% of its filled states, over all its element's atoms, and its marks are the means around their 10% and 90% points. Its count includes its share of the bonds, so a formally empty shell has one too.", "Energies are from the Fermi level, and states are counted down to −17 eV. A shell may have gaps between its marks, so its centre is a mean and needn't be a level. Weight in a distant band can pull a mark far out, and the centre too.", "Densities of states are of both spins, and are converged to about 5%, except beside narrow peaks and in dips. Those at the Fermi level are averaged over about 0.1 eV, so beside a steep edge they take in its tail.", "The rest of the states lies in shells that aren't named, such as most elements' outer s, or in no orbital, as between the atoms. Most metals' empty p shells aren't projected on, so their neighbours' counts and shares take in part of that weight.", "These states are calculated without spin–orbit coupling, which would split Sb 5p."], "caution": "The crystal's structure or ground state is in some doubt; see the notes after the results.", "structure": {"cell": {"a": 3.683, "b": 9.995, "c": 13.289}, "sites": [["Ti", "4c", 0, 0.1177, 0.25], ["Ti", "8f", 0, 0.431, 0.1091], ["Sb", "4c", 0, 0.8297, 0.25], ["Sb", "8f", 0, 0.1411, 0.0484]], "relaxed_in": "r²SCAN", "starting_structure": "a calculated one from the Alexandria database"}, "values": {"filled_shells": {"Ti 3d": {"electrons_per_atom": 3.0, "centre_eV": -1.5, "lower_mark_eV": -4.8, "upper_mark_eV": -0.3}, "Sb 5s": {"electrons_per_atom": 1.6, "centre_eV": -9.73, "lower_mark_eV": -11.5, "upper_mark_eV": -5.7}, "Sb 5p": {"electrons_per_atom": 3.6, "centre_eV": -3.27, "lower_mark_eV": -6.1, "upper_mark_eV": -1.2}}, "states_at_the_fermi_level_per_eV_per_atom": 0.57, "mean_states_per_eV_per_atom_in_ranges_from_the_fermi_level": {"−1.5 to 0 eV": 0.78, "−0.3 to 0 eV": 0.64, "0 to 0.3 eV": 0.47, "0 to 1.5 eV": 0.79}, "shares_at_the_fermi_level_percent": {"Ti 3d": 84, "Sb 5p": 11, "Sb 5s": 1, "the rest": 4}, "states_at_the_fermi_level_per_eV_per_atom_of_its_element": {"Ti 3d": 0.96, "Sb 5s": 0.008, "Sb 5p": 0.12}}, "ground_state": {"method": "r²SCAN", "program": "our DFT code", "energy_above_hull_meV_per_atom": 32, "magnetic_order": "antiferromagnetic"}, "notes_on_the_results": {"notes": ["Within 1.5 eV of the Fermi level the density of states, per eV and atom and averaged over about 0.1 eV, is highest (1.52) at the upper end of that range. Within 1.5 eV of the Fermi level it is lowest (0.34) at +0.30 eV.", "The remaining notes are on the crystal's structure and ground state.", "The crystal lies 32 meV per atom above another structure of this formula, a measured one (COD 1531830) in space group P6_3/mmc.", "DFT often gives a metal weak moments that the real one lacks, so this one's may not be real."]}, "run_times": {"this_property": ["Our DFT code, r²SCAN single point with density of states (12 atoms, 300 k-points, 1,805-point k-mesh for the density of states, spin-polarised): 5.2 min on 16 vCPUs (Intel Xeon)."]}}